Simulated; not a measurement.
{"formula": "K3Sc3PaS8", "space_group": "R-3m", "property": "relaxed structure and formation energy", "method": {"name": "r²SCAN+rVV10", "program": "dft", "known_error": "On compounds of Pa to Cm in our tests, with or without rVV10, it missed over 50 measured formation enthalpies by 0.07 to 0.08 eV per atom and 147 volumes by 2.2% on average. Its competing phases and elements may have used any of our builds. Put on one zero, their energies agreed within 0.13 meV per atom in nine of ten, but about one magnetic run in fifty ended in another state."}, "notes": ["A learned potential took the relaxation's first steps, and DFT finished it. No distortion of lower symmetry was looked for, except any that an order of spins or orbitals brings, so the crystal may be unstable against one.", "The values with spin–orbit coupling rest on a further run, with no atom moved and the spins started along c. All the others leave it out. With Pa to Cm we haven't tested the coupling's effect on the formation energy against measurement, and it can differ much between functionals and between programs.", "The hull is built from a list of measured and predicted phases of these elements, in the same method. Most of those were relaxed by a learned potential and then loosely by DFT, which in a few left the potential's cell as it was.", "In our tests the cohesive energies of 22 transition metals missed by 0.4 eV per atom on average, and a compound carries its elements' errors in proportion.", "In our tests the cohesive energies of Th to Cm missed by up to 1 eV per atom.", "A label such as S1 counts that element's sites, in the structure's order.", "The formation energy is relative to bcc K, hcp Sc (ferromagnetic in r²SCAN+rVV10, unlike the real metal; the moments lower that metal by about 40 meV per Sc atom), tetragonal Pa and orthorhombic S₈.", "Our list of phases has no other structure of this formula, so none was compared.", "Few compounds of Pa have been made, so a missing competing phase is likelier than usual.", "A partly filled 5f shell has several states in r²SCAN, and a calculation can end in one that is up to 0.1 eV per atom above the lowest, with another gap and another ranking of the magnetic orders.", "The moments on protactinium are the spins alone, without the orbital moment, which opposes the spin and is usually as large or larger. The real moments on protactinium, and their order, may be quite different, or they may vanish.", "Protactinium has no stable isotope, so this crystal is radioactive.", "With spin–orbit coupling a gap in r²SCAN+rVV10 is usually too narrow, so it needn't be nearer the real one than the gap without.", "r²SCAN+rVV10 can choose the wrong magnetic order, or give one to a crystal that really has none."], "caution": "Some of these results are doubtful; see the notes after them.", "values": {"formation_energy_eV_per_atom": -2.011, "energy_above_hull_meV_per_atom": 21, "cohesive_energy_eV_per_atom": 5.14, "band_gap_eV": 0.14, "gap_is_direct": true, "least_direct_gap_eV": 0.14, "density_g_per_cm3": 3.29, "volume_Å3_per_atom": 24.89, "magnetic_order": "ferromagnetic", "kind_of_order_is_decided_in_this_method": false, "net_moment_μB_per_formula_unit": 1.0, "formation_energy_with_spin_orbit_eV_per_atom": -2.012, "band_gap_with_spin_orbit_eV": 0.0, "dimensions_of_bonding": 3, "is_polar": false, "nearest_neighbours_Å": {"Sc–S": 2.61, "Pa–S": 2.71, "K–S": 3.16}, "neighbours": {"K": "6 S (2 at 3.16 and 4 at 3.17 Å) [KS₆ octahedron, angles 75 to 105°]", "Sc": "6 S (4 at 2.61 and 2 at 2.62 Å) [ScS₆ octahedron, angles 86 to 94°]", "Pa": "6 S at 2.71 Å [PaS₆ octahedron, angles 86 to 94°]", "S1": "3 Sc at 2.62 Å and 3 K at 3.16 Å", "S2": "2 Sc at 2.61 Å, 1 Pa at 2.71 Å and 2 K at 3.17 Å"}, "shortest_distances_of_other_pairs_Å": {"K–K": 3.84, "Sc–Sc": 3.84, "Sc–Pa": 3.84}, "lowest_mixture_of_other_formulas": [{"formula": "KScS2", "space_group": "R-3m", "share_of_atoms": 0.8, "formation_energy_eV_per_atom": -2.056}, {"formula": "PaS2", "space_group": "P-62m", "share_of_atoms": 0.2, "formation_energy_eV_per_atom": -1.935, "structure_is_by_analogy": true}], "energy_above_that_mixture_meV_per_atom": 21}, "structure": {"cell": {"a": 7.677, "c": 21.94}, "sites": [["K", "9d", 0.5, 0, 0.5], ["Sc", "9e", 0.5, 0, 0], ["Pa", "3a", 0, 0, 0], ["S", "6c", 0, 0, 0.2694], ["S", "18h", 0.1603, 0.8397, 0.601]], "relaxed_in": "r²SCAN+rVV10", "before_relaxation": {"source": "a calculated one from the Alexandria database", "space_group": "R-3m", "cell": {"a": 7.706, "c": 22.327}, "sites": [["K", "9d", 0.5, 0, 0.5], ["Sc", "9e", 0.5, 0, 0], ["Pa", "3a", 0, 0, 0], ["S", "6c", 0, 0, 0.2699], ["S", "18h", 0.1623, 0.8377, 0.6022]]}}, "notes_on_the_results": {"notes": ["Another state ties with parallel spins, which are shown by convention.", "Through its 6 S, Sc shares edges with 4 Sc and 2 Pa. Through its 6 S, Pa shares edges with 6 Sc. That count leaves out K.", "The relaxed crystal is itself among the listed phases, one from Alexandria.", "The magnetic order is undecided, since the lowest states are too close to rank with confidence. The spins lie 7.7 Å or more apart and hardly couple, so they would be paramagnetic at all but the lowest temperatures.", "The gap depends on the order: in r²SCAN+rVV10 and on the same k-points, another state, with opposed spins and no net moment, has a gap that is 0.07 eV wider.", "The band gap is direct, at Γ. Both edges of the gap belong to the majority spin. r²SCAN puts the filled 5f levels of protactinium too high and the empty ones too low, so the real gap may be much wider than r²SCAN's.", "With spin–orbit coupling any gap is at most 0.04 eV."]}, "run_times": {"relaxation_and_ground_state": ["The learned potential PET-MAD, first guess at the structure, which DFT may not use (15 atoms): 14 s on 4 vCPUs (AMD EPYC).", "r²SCAN+rVV10 single point, 4 runs (15 atoms): from 7 s (50 k-points, light settings) to 19 s (25 k-points, spin-polarised) on 4 vCPUs (Intel Xeon), summing to 49 s.", "r²SCAN+rVV10 single point, 6 runs (spin-polarised): from 11 s (15 atoms, 100 k-points) to 40 s (30 atoms, 64 k-points) on 16 vCPUs (Intel Xeon), summing to 2.5 min.", "r²SCAN+rVV10 relaxation (15 atoms, 100 k-points, spin-polarised, 5 steps): 28 s on 16 vCPUs (Intel Xeon).", "r²SCAN+rVV10 single point with band energies, 3 runs (15 atoms, spin-polarised): from 12 s (128 k-points, bands at 3 k-points) to 26 s (128 k-points, bands at 60 k-points) on 16 vCPUs (Intel Xeon), summing to 56 s.", "r²SCAN+rVV10+SOC single point with band energies (15 atoms, 50 k-points, bands at 13 k-points): 25 s on 16 vCPUs (Intel Xeon).", "Together these used 74 vCPU-minutes."]}}